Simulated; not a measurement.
{"formula": "VS", "space_group": "Cmcm", "property": "core-level binding energy in X-ray photoemission", "of": {"line": "V 2p3/2"}, "method": {"name": "HSE06 without the valence electrons' spin–orbit coupling, with a core electron taken out of one atom in a supercell of 32 atoms, and the valence electrons relaxed (ΔSCF)", "program": "dft", "known_error": "In our tests without moments, this calculation in HSE06 put 15 measured lines of elements past Ti too low by 0.4 to 2.8 eV, so only differences between one element's crystals should be set against measurements."}, "notes": ["Counted from the valence band's top, an energy tells as much of that top as of the atom's charge, and a spectrum that is counted from the Fermi level would lie higher.", "Whether the hole leaves its atom in the same spin state wasn't checked.", "The energies are the calculation's own, with no measured line to set their scale. In the supercell, the DFT code's search for a lower state of the electrons was off. Satellites, vibrations and surfaces are left out.", "The remaining notes are on the crystal's structure and ground state.", "The crystal's structure is within 0.1 Å of space group P6_3/mmc.", "r²SCAN can choose the wrong magnetic order, or give one to a crystal that really has none."], "caution": "Some of these results are doubtful; see the notes after them.", "values": {"binding_energy_from_the_valence_band_top_eV": 510.64, "counted_from": "the valence band's top"}, "structure": {"cell": {"a": 3.483, "b": 6.154, "c": 5.848}, "sites": [["V", "4a", 0, 0, 0], ["S", "4c", 0, 0.3296, 0.25]], "relaxed_in": "r²SCAN", "starting_structure": "a measured one from the Crystallography Open Database"}, "ground_state": {"method": "r²SCAN", "program": "dft", "energy_above_hull_meV_per_atom": 0, "magnetic_order": "antiferromagnetic"}, "notes_on_the_results": {"notes": ["The same calculation in plain r²SCAN gives 514.20 eV. Part of that difference is the core's own, and alike in all of the element's crystals.", "The spins were started in the crystal's antiferromagnetic order. The calculated moment on V, if it is real, would split the line into a multiplet. The hole's spin is lined up with it in the cheaper way, and only that one energy is given.", "The hole leaves the supercell charged. The DFT code adds 0.26 eV for its periodic images, with the electrons' permittivity of 9.5 to 11.0 that it gives in PBEsol+U.", "The remaining notes are on the crystal's structure and ground state.", "Its volume ends 11% larger than in the measured structure from which it began, which is beyond the usual error.", "The crystal's relaxation began in space group Pnma with 8 atoms in the primitive cell, and ended within 0.03 Å of the higher symmetry of space group Cmcm.", "In its magnetic order, a distortion shifts atoms by up to 0.09 Å, which is averaged out in the structure that is given.", "Without a U, the gap in r²SCAN of a compound with moments on an open d shell can be several times too narrow."]}, "run_times": {"this_property": ["HSE06 single point (16 atoms, 32 k-points, spin-polarised): 96 s on 16 vCPUs (AMD EPYC).", "PBEsol+U DFPT permittivity and Born charges with their ground state (16 atoms, 96 k-points, 384-point k-mesh for the field's response in a reduced basis, spin-polarised): 2.4 min on 16 vCPUs (AMD EPYC).", "pydefect, image-charge correction: 2 s on 4 vCPUs (AMD EPYC).", "HSE06 ΔSCF core-level binding energy from a ground state and a core-hole run (32 atoms, 16 k-points, spin-polarised): 14 min on 16 vCPUs (AMD EPYC).", "r²SCAN single point (16 atoms, 32 k-points, spin-polarised): 15 s on 4 vCPUs (Intel Xeon).", "r²SCAN ΔSCF core-level binding energy from a ground state and a core-hole run (32 atoms, 16 k-points, spin-polarised): 40 s on 16 vCPUs (AMD EPYC).", "Together these used 5.1 vCPU-hours."]}}